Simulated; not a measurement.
{"formula": "LiH2PO3", "space_group": "Pna2_1", "property": "surface energy and band edges", "of": {"face": "(1 0 0)", "termination": "O, with Li at 0.11 Å beneath it as cut"}, "method": {"name": "r²SCAN on a slab, with HSE06 for the band edges that are marked so", "program": "dft", "known_error": "In our tests on ten faces, ionisation energies were on average 0.4 eV off in HSE06 and 0.8 in r²SCAN, and up to 1.1 and 1.7 too low (MgO), and seven faces' affinities 0.3 and 0.4 eV off on average, and up to 0.9 and 1.2; the surface energy is untested."}, "notes": ["The band edges are the crystal's own, and leave out the face's states in the gap.", "The cut breaks 7.7 Li–O (1.92 Å) bonds per nm², for the two new faces together.", "The slab is bare and stoichiometric. A learned potential (PET-OMat) chose its cut and starting positions, from which r²SCAN relaxed it, with its middle held. A reconstruction may have been missed.", "The remaining notes are on the crystal's structure and ground state.", "The gap in r²SCAN is typically 20 to 30% too narrow, by our tests."], "caution": "Some of these results are doubtful; see the notes after them.", "values": {"surface_energy_J_per_m2": 0.36, "ionisation_energy_eV": 7.48, "electron_affinity_eV": -0.29, "ionisation_energy_hse06_eV": 8.33, "electron_affinity_hse06_eV": -0.62, "filled_surface_states_above_valence_top_eV": 0.15, "tensile_surface_stress_averaged_over_directions_N_per_m": -0.1, "outer_atoms_move_out_from_slab_middle_A": {"O": -0.04}}, "structure": {"cell": {"a": 11.033, "b": 5.048, "c": 5.154}, "sites": [["Li", "4a", 0.0796, 0.0141, 0], ["H", "4a", 0.1282, 0.5762, 0.396], ["H", "4a", 0.1599, 0.5013, 0.8632], ["P", "4a", 0.1537, 0.32, 0.4836], ["O", "4a", 0.0693, 0.1218, 0.3614], ["O", "4a", 0.1229, 0.3337, 0.7852], ["O", "4a", 0.2124, 0.771, 0.9414]], "relaxed_in": "r²SCAN", "starting_structure": "a calculated one from the Materials Project", "slab": {"atoms": 56, "thickness_A": 22.1, "surface_cell": {"a": 5.05, "b": 5.15, "gamma": 90.0}}}, "ground_state": {"method": "r²SCAN", "program": "dft", "energy_above_hull_meV_per_atom": 2, "magnetic_order": "none"}, "notes_on_the_results": {"notes": ["The slab's lowest empty level lies 0.7 eV below the crystal's conduction band. It isn't counted as a state of the face, since it is bound by under 0.7 eV, if at all, and so probably spreads into the vacuum.", "The gap is wider than any in our tests, so the band edges may be off by more than in those."]}, "run_times": {"this_property": ["The learned potential PET-OMat, first guess at the structure, which DFT may not use (28 atoms): 12 s on 4 vCPUs (AMD EPYC).", "The learned potential PET-OMat, screening and relaxations of candidate slabs, 4 runs: from 87 s (at most 128 atoms, 1 face) to 13 min (at most 128 atoms, 12 faces) on 16 vCPUs (AMD EPYC), summing to 26 min.", "r²SCAN relaxation in a fixed cell, 6 runs (cell with vacuum): from 11 s (28 atoms, 16 k-points, 6 steps) to 61 s (140 atoms, 8 k-points, 7 steps) on 16 vCPUs (AMD EPYC), summing to 3.3 min.", "r²SCAN single point, 7 runs (cell with vacuum): from 10 s (84 atoms, 3 k-points) to 38 s (140 atoms, 8 k-points) on 16 vCPUs (AMD EPYC), summing to 2.7 min.", "r²SCAN single point, 5 runs (28 atoms): from 13 s (48 k-points) to 17 s (16 k-points, cell with vacuum) on 4 vCPUs (AMD EPYC), summing to 71 s.", "r²SCAN single point with band energies, 3 runs (cell with vacuum): from 38 s (56 atoms, 16 k-points, bands at 28 k-points) to 1.9 min (140 atoms, 8 k-points, bands at 18 k-points) on 16 vCPUs (AMD EPYC), summing to 3.8 min.", "r²SCAN single point with band energies, 2 runs (28 atoms, bands at 1 k-point): 7 s (18 k-points) and 9 s (24 k-points) on 4 vCPUs (AMD EPYC).", "HSE06 single point with band energies (28 atoms, 18 k-points, bands at 3 k-points): 16 s on 16 vCPUs (AMD EPYC).", "HSE06 single point, 3 runs (cell with vacuum): from 17 s (28 atoms, 9 k-points) to 93 s (84 atoms, 6 k-points) on 16 vCPUs (AMD EPYC), summing to 2.9 min.", "Together these used 10 vCPU-hours.", "These runs were for 3 cuts of its faces together."]}}